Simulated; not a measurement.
{"formula": "CaBi6V4O20", "space_group": "P-1", "property": "point defect", "of": {"defect": "interstitial H"}, "method": {"name": "HSE06 supercell at one k-point, with the atoms held where r²SCAN left them after a search in PBEsol, and corrected for its size", "program": "VASP 6.6.1, with our DFT code for the band gap and the permittivities, and pydefect 0.10.1 for the correction"}, "notes": ["Charges from +1 to −3 were calculated, in a supercell of 93 atoms whose images lie 10.5 Å apart. There, at one mean-value k-point, away from Γ, VASP relaxed 16 defect structures with PBEsol, and then, with r²SCAN, the best at each charge that the defect held. A relaxation stops, often at its first step in the second functional, once it is predicted to gain under 4 meV more in the first or 8 meV in the second, and that gain is counted. One that runs out of steps may have up to 50 meV left. The size correction (after Kumagai and Oba) uses a static permittivity of 23 to 79 by axis.", "Only its likeliest places were calculated, so a lower one may have been missed. Only the nearest neighbours are listed, so longer bonds may be left out.", "In such a compound of Bi and V, HSE06's gap may be too wide as well as too narrow, and the levels' depths err with it.", "The remaining notes are on the crystal's structure and ground state.", "With spin–orbit coupling a gap in r²SCAN is usually too narrow, so it needn't be nearer the real one than the gap without."], "caution": "Some of these results are doubtful; see the notes after them.", "structure": {"cell": {"a": 7.069, "b": 7.882, "c": 9.441, "alpha": 106.35, "beta": 94.35, "gamma": 112.91}, "sites": [["Ca", "1a", 0, 0, 0], ["Bi", "2i", 0.1975, 0.7113, 0.6714], ["Bi", "2i", 0.3491, 0.1334, 0.5214], ["Bi", "2i", 0.4205, 0.7896, 0.0699], ["V", "2i", 0.0553, 0.2704, 0.7635], ["V", "2i", 0.3363, 0.3845, 0.2543], ["O", "2i", 0.0611, 0.8052, 0.4214], ["O", "2i", 0.0961, 0.2243, 0.2652], ["O", "2i", 0.1181, 0.8355, 0.1341], ["O", "2i", 0.1653, 0.5232, 0.8351], ["O", "2i", 0.2462, 0.1882, 0.7595], ["O", "2i", 0.3366, 0.9094, 0.8939], ["O", "2i", 0.3449, 0.2925, 0.0697], ["O", "2i", 0.3565, 0.6188, 0.3082], ["O", "2i", 0.4488, 0.9651, 0.6286], ["O", "2i", 0.4675, 0.6226, 0.6332]], "relaxed_in": "r²SCAN", "starting_structure": "a calculated one from the Materials Cloud three-dimensional crystals database, as copied in the data set Massive Atomic Diversity"}, "values": {"host_band_gap_eV": 3.98, "stable_charges": null, "transition_levels": [{"charges": "+1/0", "above_valence_band_eV": 2.56, "below_conduction_band_eV": 1.42}]}, "ground_state": {"method": "r²SCAN", "program": "our DFT code", "energy_above_hull_meV_per_atom": 0, "magnetic_order": "none"}, "notes_on_the_results": {"notes": ["VASP then ran HSE06 on four of the defect's structures and on the perfect cell, with the atoms held. Those are the states that were stable in r²SCAN or might become so, and the hybrid hasn't tested any other charge. The valence-band top is the perfect cell's highest level, moved by r²SCAN's step from its k-point to the true top, and the gap of 4.0 eV is HSE06's by our DFT code. These values leave out spin–orbit coupling, which narrows the ground state's gap by 0.16 eV.", "The study in r²SCAN has these doubts. The closed shell at a charge of −1 came out unstable beside a stable open one, from whose structure it wasn't started. So a lower form or spin of it may have been missed, and its energy and levels aren't settled. A charge more negative than −1 would be unusual for this defect, and isn't counted. Its last electrons may be trapped on the host's atoms beside it. Whether a charge more negative than −1 is stable isn't known, since that turns on an energy that this method can't give. The hybrid ran only on its structures, so a level beside a charge of −1 and −2 isn't settled here either.", "As the Fermi level rises through the gap, the defect's charge seems to go from +1 to 0, then −2. (+1/0) lies 2.56 eV above the valence-band top and 1.42 eV below the conduction-band bottom. (0/−2) isn't settled, and came out 3.81 eV above the valence-band top and 0.17 eV below the conduction-band bottom. It takes more than one electron at once (negative U), and there the charge −1 lies 0.87 eV higher.", "Counting from the valence-band top, the study from r²SCAN's energies, in the same gap, has (+1/0) at 2.90 eV; (0/−2) at 3.67 eV. Not all of that study's levels are settled.", "At a charge of +1, it has 2 O at 1.19 to 1.22 Å. At a charge of 0, with one unpaired electron and 89% of the atoms' spin on one V, it has 1 O at 1.03 Å. At a charge of −2, with one unpaired electron and 90% of the atoms' spin on one V, it has 1 Bi at 2.00 Å, 1 V at 2.27 Å and 2 O at 2.35 Å.", "That near the conduction-band bottom, and at so high a charge, (0/−2) may not lie in the gap at all, given the error of the correction for the cell's size.", "The remaining notes are on the crystal's structure and ground state.", "The ground state's band edges weren't searched for again with spin–orbit coupling, so its gap with that may be too wide.", "Without spin–orbit coupling, a wide gap in r²SCAN of an oxide of Bi is typically within about 10% of the measured edge of absorption."], "on_the_method": {"known_error": "This sort of defect wasn't checked systematically, but donors' levels deeper than 0.1 eV were 0.3 eV from measured ones on average, and anion vacancies' 0.5 eV."}}, "run_times": {"this_property": ["Our DFT code, r²SCAN single point (31 atoms, 24 k-points): 11 s on 16 vCPUs (AMD EPYC).", "Our DFT code, HSE06 single point with band energies (31 atoms, 18 k-points, bands at 4 k-points): 3.7 min on 16 vCPUs (AMD EPYC).", "Our DFT code, r²SCAN single point with band energies (31 atoms, 48 k-points, bands at 4 k-points): 14 s on 16 vCPUs (AMD EPYC).", "Our DFT code, r²SCAN DFPT Γ-point phonons, permittivity and Born charges with their ground state (31 atoms, 24 k-points, further k-points of its own for the field's response): 2.0 min on 16 vCPUs (AMD EPYC).", "Our DFT code, r²SCAN DFPT Γ-point phonons with their ground state (31 atoms, 100 k-points): 6.3 min on 16 vCPUs (AMD EPYC).", "pydefect, finite-size charge corrections, 20 runs: 2 to 3 s each on 4 vCPUs (AMD EPYC), summing to 54 s.", "Its runs, timed or not, include those on the perfect crystal, and the semilocal search for the defect's structures."]}}